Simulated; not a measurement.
{"formula": "Ca4SbAs2", "space_group": "I-42d", "property": "Mössbauer parameters", "of": {"nucleus": "121Sb"}, "method": {"name": "r²SCAN+rVV10", "program": "dft", "known_error": "In our tests its isomer shifts missed 16 measured ones by 0.5 mm/s on average, and its quadrupole couplings missed 83 measured ones of various elements, three of them Sb's, by 10% in the median."}, "notes": ["The parameters are for atoms at rest. Velocities are for the γ ray of 37.13 keV. The coupling is eQVzz, for the ground level's tabulated quadrupole moment Q of −543 mb (Stone, IAEA, INDC(NDS)-0833, 2021).", "The isomer shift is against InSb, from the density at the nucleus by a straight line that is fitted to the measured shifts of 16 sites. In our tests that line put InSb itself at +0.47 mm/s, and not at zero. How well it ranks similar crystals hasn't been tested.", "Spin–orbit coupling is left out, which can move the gradients at and beside Sb. In our tests it moved some heavy elements' by next to nothing, and Bi's in Bi₂Se₃ by over half."], "values": {"sites": {"Sb": {"isomer_shift_mm_per_s": 1.02, "quadrupole_coupling_mm_per_s": -2.79, "Vzz_1e21_V_per_m2": 6.37, "asymmetry": 0, "Vzz_axis": "along c"}}}, "structure": {"cell": {"a": 9.116, "c": 8.986}, "sites": [["Ca", "16e", 0.0734, 0.1732, 0.3113], ["Sb", "4a", 0, 0, 0], ["As", "8d", 0.3726, 0.25, 0.125]], "relaxed_in": "r²SCAN+rVV10", "starting_structure": "a calculated one from the Alexandria database"}, "ground_state": {"method": "r²SCAN+rVV10", "program": "dft", "energy_above_hull_meV_per_atom": 57, "magnetic_order": "none"}, "notes_on_the_results": {"notes": ["By Löwdin's projections, Sb's valence shell holds 1.56 s and 4.09 p electrons, of which the p orbital along the axis of Vzz holds 1.34 electrons, and the two across it 1.38 each on average. These counts move charge from anions to cations, so they compare only between sites with like neighbours, and to about 0.03 electron. In our tests an imbalance of under 0.2 electron followed the gradient poorly. In a few test crystals an s electron was worth about −19 mm/s of shift, and a p electron +1."]}, "run_times": {"this_property": ["r²SCAN+rVV10 single point with electric field gradients, 2 runs (14 atoms): 15 s (256 k-points) and 21 s (8×8×8 k-mesh) on 16 vCPUs (AMD EPYC).", "r²SCAN+rVV10 single point (14 atoms, 256 k-points): 21 s on 16 vCPUs (AMD EPYC).", "Together these used 15 vCPU-minutes."]}}